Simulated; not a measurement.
{"formula": "LaAl2Ge2", "space_group": "P-3m1", "property": "Bader charges", "method": {"name": "r²SCAN, with Bader's analysis of the density", "program": "our DFT code", "known_error": "In our tests on over 100 crystals, our DFT code's and VASP's mean charges of an element differed by 0.01 e in the median, and by about 0.3 e at most, in perchlorates, where our DFT code's match a calculation with all the electrons."}, "notes": ["A Bader charge is not an oxidation state: in a salt it's usually smaller, and in an alloy it also counts how the atoms share the space.", "Our own script averages the atoms' charges, and gives any maximum of the density on a bond between two like atoms of a non-metal or metalloid to those atoms.", "Electrons between the atoms, as in an electride, count as an atom's unless the density has a maximum there."], "values": {"mean_charges_e": {"La": 1.45, "Al": 1.66, "Ge": -2.39}, "mean_basin_volumes_Å3": {"La": 23.6, "Al": 10.0, "Ge": 34.5}}, "structure": {"cell": {"a": 4.286, "c": 7.069}, "sites": [["La", "1a", 0, 0, 0], ["Al", "2d", "1/3", "2/3", 0.3643], ["Ge", "2d", "1/3", "2/3", 0.7271]], "relaxed_in": "r²SCAN", "starting_structure": "a measured one from the Crystallography Open Database"}, "ground_state": {"method": "r²SCAN", "program": "our DFT code", "energy_above_hull_meV_per_atom": 0, "magnetic_order": "none"}, "run_times": {"this_property": ["Our DFT code, r²SCAN single point with Bader charges (5 atoms, 972 k-points): 14 s on 4 vCPUs (Intel Xeon)."]}}